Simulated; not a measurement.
{"property": "energy of a planar fault", "host": "AlSb", "host_structure": "zinc-blende", "fault": "intrinsic stacking fault on (1 1 1)", "series": ["The intrinsic stacking fault on (1 1 1) in zinc-blende crystals", "Planar faults in zinc-blende AlSb"], "definition": "The energy is the excess over the perfect crystal, for each unit of the fault's area.", "method": "r²SCAN, with plane waves and PAW, in a periodic cell of 28 atoms with no vacuum, and one fault in its 50 Å. The stacking defines the structure, so none was searched for. The atoms and the cell relaxed along the normal, keeping the threefold symmetry. The plane waves faded out smoothly about a cutoff of 300 eV, with Gaussian smearing of 0.01 eV, and energies are taken to zero width. It was relaxed on 6×6×1 k-points, and its energy is on 11×11×1. The DFT code's search for lower electronic states ran on each final structure, and included magnetic ones. HSE06, PBEsol and LDA repeated it as single points on r²SCAN's structures, at 300, 300 and 300 eV. The structures were scaled by 0.997 for PBEsol and 0.989 for LDA, which brings the pure host to that functional's own volume. HSE06 took the coarser mesh, and its energies add r²SCAN's change from that to the finer one. TASK gave band edges alone. There is no spin–orbit coupling, and no vibration or temperature. Neighbours are listed out to 3.26 Å, or to 1.22 times the nearest one's distance if that is more.", "known_errors": "Against measured intrinsic, I2 and single Shockley faults in 20 semiconductors, the median error was 10% (6 mJ/m²) in r²SCAN, 11% in HSE06, 18% in PBEsol and 29% in LDA. r²SCAN missed by a factor of 1.7 to 4.6 in ZnO, where it was low, and in GaN, InN, BeO, ZnS and ZnSe, where it was high. Other stackings' energies weren't checked. Cells half as long again moved 14 faults' energies by 1.2 mJ/m² (0.5%) on average, and at most by 9 (2.5%).", "fault_energy_mJ_per_m2": {"r2SCAN": 29.4, "HSE06": 27.4, "PBEsol": 22.2, "LDA": 23.5}, "agreement": "The methods agree on the sign. They span 7.2, or 28% of their mean size.", "beyond_DFT": {"about": "The random-phase approximation on r²SCAN's orbitals, in the DFT code, for unrelaxed and evenly spaced layers in a cell of 16 atoms, on 8×8×1 k-points, at 570 eV with screening to 300. The estimate adds its difference from r²SCAN there to r²SCAN's relaxed energy. On 19 measured faults such estimates had a median error of 16% (4 mJ/m²), against about 10% for r²SCAN.", "in_that_cell_mJ_per_m2": {"r2SCAN": 30.5, "RPA": 29.8}, "RPA_estimate_mJ_per_m2": 28.7}, "band_edges": {"about": "These are one-electron levels of the repeated cell, with no exciton. Each shift is from the perfect crystal's edge, aligned by the atoms' potentials midway between faults, and a narrowing over the gap means that the bands overlap. r²SCAN looked for the edges at the crystal's valleys and along lines of the plane's zone, and the other functionals took its best k-points, which are in the cell's first two reciprocal vectors. A share is a level's within 4 Å of a fault's middle, where 14% of the atoms lie. A level that the fault binds weakly or repels depends on the faults' spacing, and on the field that their steps of potential leave between them. A shift away from the gap comes from the repetition, and a lone fault has none. Against 12 measured falls of an exciton's energy at stacking faults, HSE06's narrowing had a median error of 23% (0.03 eV). It was within 15% for six of seven faults in 4H-SiC and 78% too large for the (4,1) fault, and 31 to 52% too small in GaN, ZnO and GaAs. Other boundaries' levels weren't checked. Cells half as long again moved five narrowings by 0.02 eV (14%) on average, and more than doubled 3C-SiC's, which is polar.", "HSE06": {"perfect_gap_eV": 1.767, "narrowing_eV": 0.03, "last_filled_level": {"shift_eV": 0.025, "share_near_a_fault": 0.37, "k_in_the_plane": [0.0, 0.0]}, "first_empty_level": {"shift_eV": -0.005, "share_near_a_fault": 0.27, "k_in_the_plane": [0.444, 0.0]}}, "r2SCAN": {"perfect_gap_eV": 1.503, "narrowing_eV": 0.031, "last_filled_level": {"shift_eV": 0.026, "share_near_a_fault": 0.35, "k_in_the_plane": [0.0, 0.0]}, "first_empty_level": {"shift_eV": -0.005, "share_near_a_fault": 0.28, "k_in_the_plane": [0.444, 0.0]}}, "TASK": {"perfect_gap_eV": 2.155, "narrowing_eV": 0.009, "last_filled_level": {"shift_eV": 0.023, "share_near_a_fault": 0.33, "k_in_the_plane": [0.0, 0.0]}, "first_empty_level": {"shift_eV": 0.014, "share_near_a_fault": 0.14, "k_in_the_plane": [0.444, 0.0]}}, "agreement_on_the_narrowing": "A method is within 0.01 of zero, so the sign is unsure. They span 0.022, or 94% of their mean size."}, "rise_in_an_electron's_potential_energy_across_the_fault_towards_the_cation_face_eV": {"r2SCAN": 0.006, "HSE06": 0.008, "PBEsol": 0.008, "LDA": 0.007}, "at_the_fault_r2SCAN": {"energy_for_each_cell_of_the_plane_meV": 30.3, "area_of_that_cell_ang2": 16.53, "on_the_coarser_mesh_mJ_per_m2": 29.8, "expansion_along_the_normal_ang": 0.031, "before_relaxing_mJ_per_m2": 30.3, "layers_by_cubic_or_hexagonal_stacking": "cccccchhcccccc", "nearest_inequivalent_atoms": [{"element": "Sb", "height_ang": -4.03, "stacking": "cubic", "neighbours_ang": "4 Al at 2.676", "bader_charge_e": -1.84}, {"element": "Al", "height_ang": -3.14, "stacking": "hexagonal", "neighbours_ang": "3 Sb at 2.677, 1 Sb at 2.686", "bader_charge_e": 1.83}, {"element": "Sb", "height_ang": -0.45, "stacking": "hexagonal", "neighbours_ang": "3 Al at 2.678, 1 Al at 2.686", "bader_charge_e": -1.83}, {"element": "Al", "height_ang": 0.45, "stacking": "hexagonal", "neighbours_ang": "3 Sb at 2.678, 1 Sb at 2.685", "bader_charge_e": 1.83}, {"element": "Sb", "height_ang": 3.14, "stacking": "hexagonal", "neighbours_ang": "3 Al at 2.676, 1 Al at 2.685", "bader_charge_e": -1.83}, {"element": "Al", "height_ang": 4.03, "stacking": "cubic", "neighbours_ang": "4 Sb at 2.675", "bader_charge_e": 1.84}]}, "perfect_crystal_r2SCAN": {"space_group": "F-43m (216)", "unstrained_cell_to_which_the_indices_refer": {"a_ang": 6.178, "b_ang": 6.178, "c_ang": 6.178, "alpha": 90.0, "beta": 90.0, "gamma": 90.0}, "bulk_modulus_at_fixed_shape_and_sites_GPa": 56, "unstrained_gap_eV": 1.5, "atoms": [{"element": "Sb", "neighbours_ang": "4 Al at 2.675", "bader_charge_e": -1.84}, {"element": "Al", "neighbours_ang": "4 Sb at 2.675", "bader_charge_e": 1.84}]}, "structure_r2SCAN": {"space_group": "P3m1 (156)", "cell_ang": [[4.368, 0.0, 0.0], [2.184, 3.783, 0.0], [0.0, 0.0, 49.967]], "atoms_ang": ["Al 0.000 0.000 -0.016", "Sb 0.000 0.000 2.659", "Al 4.368 2.522 3.550", "Sb 4.368 2.522 6.226", "Al 2.184 1.261 7.117", "Sb 2.184 1.261 9.792", "Al 0.000 0.000 10.683", "Sb 0.000 0.000 13.359", "Al 4.368 2.522 14.250", "Sb 4.368 2.522 16.925", "Al 2.184 1.261 17.817", "Sb 2.184 1.261 20.491", "Al 0.000 0.000 21.388", "Sb 0.000 0.000 24.074", "Al 2.184 1.261 24.974", "Sb 2.184 1.261 27.659", "Al 0.000 0.000 28.553", "Sb 0.000 0.000 31.227", "Al 4.368 2.522 32.118", "Sb 4.368 2.522 34.793", "Al 2.184 1.261 35.684", "Sb 2.184 1.261 38.359", "Al 0.000 0.000 39.251", "Sb 0.000 0.000 41.926", "Al 4.368 2.522 42.817", "Sb 4.368 2.522 45.492", "Al 2.184 1.261 46.384", "Sb 2.184 1.261 49.059"]}, "run_times": ["r²SCAN relaxation of the perfect crystal, in the DFT code (2 atoms): 8 s on 8 vCPUs (AMD EPYC).", "r²SCAN relaxation of a fault, with single points of it and of the perfect crystal, in the DFT code (28 atoms): 77 s on 16 vCPUs (AMD EPYC).", "HSE06 single points on r²SCAN's structures, in the DFT code (28 atoms): 595 s on 16 vCPUs (Intel Xeon).", "PBEsol search for the perfect crystal's volume, in the DFT code (2 atoms): 4 s on 8 vCPUs (AMD EPYC).", "PBEsol single points on r²SCAN's structures, in the DFT code (28 atoms): 35 s on 16 vCPUs (AMD EPYC).", "LDA search for the perfect crystal's volume, in the DFT code (2 atoms): 4 s on 8 vCPUs (AMD EPYC).", "LDA single points on r²SCAN's structures, in the DFT code (28 atoms): 68 s on 16 vCPUs (AMD EPYC 9755).", "TASK single points on r²SCAN's structures, in the DFT code (28 atoms): 170 s on 16 vCPUs (Intel Xeon).", "r²SCAN single points with the RPA's energy, on short unrelaxed cells, in the DFT code (16 atoms): 1,264 s on 32 vCPUs (Intel Xeon)."]}